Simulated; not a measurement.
{"formula": "Ca4Mg3Ag", "space_group": "P4/mmm", "property": "surface energy and work function", "of": {"face": "(0 0 1)", "terminations": ["Mg, with Ca at 2.02 Å, Mg at 4.06 Å, Ca at 6.10 Å and Mg at 8.12 Å beneath it as cut", "Ca, with Ag at 1.75 Å beneath it as cut"]}, "method": {"name": "r²SCAN on a slab", "program": "dft", "known_error": "In our r²SCAN tests, work functions were 0.2 eV too low on average and up to 0.7 (37 faces of 16 crystals), and five elements' mean surface energies within 21% of measurement; compounds' are untested."}, "notes": ["The surface stress is rough: in our test on one face of a metal, it went from 0.8 to 1.9 N/m with the mesh and the thickness.", "The cut breaks 26.7 Ca–Mg (3.44 Å) bonds per nm², for the two new faces together.", "The slab's two sides differ, so its energy and stress are their means, and any pair of numbers is in the order of the terminations.", "The slab is bare and stoichiometric. A learned potential (PET-OMat) chose its cut and starting positions, from which r²SCAN relaxed it, with its middle held. A reconstruction may have been missed, and no other thickness was tried."], "values": {"mean_surface_energy_J_per_m2": 0.69, "work_function_eV": [3.36, 2.94], "mean_tensile_surface_stress_averaged_over_directions_N_per_m": 0.8, "outer_atoms_move_out_from_slab_middle_A": [{"Mg": 0.11}, {"Ca": -0.04}]}, "structure": {"cell": {"a": 3.874, "c": 15.772}, "sites": [["Ca", "2g", 0, 0, 0.1291], ["Ca", "2g", 0, 0, 0.389], ["Mg", "1c", 0.5, 0.5, 0], ["Mg", "2h", 0.5, 0.5, 0.2574], ["Ag", "1d", 0.5, 0.5, 0.5]], "relaxed_in": "r²SCAN", "starting_structure": "a calculated one from the Alexandria database", "slab": {"atoms": 8, "thickness_A": 15.8, "surface_cell": {"a": 3.87, "b": 3.87, "gamma": 90.0}}}, "ground_state": {"method": "r²SCAN", "program": "dft", "energy_above_hull_meV_per_atom": 42, "magnetic_order": "none"}, "notes_on_the_results": {"notes": ["Another cut of this face gives 0.7 J/m², as the mean of its two sides."]}, "run_times": {"this_property": ["The learned potential PET-OMat, first guess at the structure, which DFT may not use (8 atoms): 7 s on 4 vCPUs (Intel Xeon).", "The learned potential PET-OMat, screening and relaxations of candidate slabs, 3 runs (at most 112 atoms): from 22 s (1 face) to 4.7 min (15 faces) on 16 vCPUs (AMD EPYC), summing to 5.8 min.", "r²SCAN relaxation in a fixed cell, 3 runs (cell with vacuum): from 43 s (24 atoms, 30 k-points, 3 steps) to 98 s (32 atoms, 20 k-points, 4 steps) on 16 vCPUs (Intel Xeon), summing to 3.5 min.", "r²SCAN relaxation in a fixed cell, 2 runs (8 atoms, 100 k-points, cell with vacuum): 30 s (3 steps) and 40 s (4 steps) on 4 vCPUs (Intel Xeon).", "r²SCAN single point, 3 runs (cell with vacuum): from 68 s (24 atoms, 56 k-points) to 2.1 min (32 atoms, 42 k-points) on 16 vCPUs (Intel Xeon), summing to 5.0 min.", "r²SCAN single point, 5 runs (8 atoms): from 37 s (980 k-points) to 86 s (1,008 k-points) on 4 vCPUs (Intel Xeon), summing to 4.8 min.", "Together these used 4.2 vCPU-hours.", "These runs were for 5 cuts of its faces together."]}}